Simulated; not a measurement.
{"material": "Nb₃Au on BP(001)", "family": "metallic compounds on III–V and II–VI semiconductors", "design": {"semiconductor": "BP", "face": "(001)", "contact": "Nb3Au"}, "name": "Nb₃Au on BP(001)", "semiconductor": "BP", "semiconductor_face": "(001)", "contact": "Nb3Au", "contact_structure": "relaxed from COD 1510254", "contact_space_group": "Pm-3n", "spin": "none, so any magnetic order is left out", "terminating_element": null, "segregated_element": null, "method": "Periodic cells of alternating semiconductor and contact, each with two interfaces and its own orientation of the contact, which takes the strain. The learned potential PET-MAD chose each cell's endings and arrangement. Our DFT code then relaxed all but the semiconductor's middle in r²SCAN (PAW, 480 eV). A barrier joins r²SCAN's Fermi level to the bulk's HSE06 band edges through the electrostatic potential in that middle, with spin–orbit coupling in the valence edge. It and the interface energy are means of the cell's two interfaces. The interface energy is against the bulk semiconductor and the strained contact, whose strain energy is the learned potential's, at the chemical potentials given, which are in the middle of any range that is left free, and against the pure element for any added atoms. That with no reservoir has each cell at the potentials that favour it least, of those that the two crystals allow. A relaxation has settled once its forces are under 0.12 eV/Å and the next step promises under 0.03 eV, or once they are under 0.35 eV/Å and two steps have gained under 0.03 eV.", "check_against_measurements": {"summary": "This method failed its comparison with measurements on such contacts. Against 47 published barriers of cleanly laid contacts on III–V crystals, nearly all pure metals and two on an antimony-covered face, it was 0.30 eV off (root mean square), and 0.19 eV too low on average. The difference between two contacts on one crystal was 0.22 eV off, which is worse than the 0.17 eV of predicting none, though the difference between two semiconductors under one metal did beat that. These compounds, the ordered alloys and interface energies are unchecked. So these values are this method's, and aren't known to be a real contact's.", "properties": {}}, "notes": ["with one cell, the barrier is that of the arrangement found, and another search could give a different one", "every interface is clean and at 0 K; the search lets the outer 3 to 4 Å of each crystal mix, which for a reactive metal can take up most or all of the contact, as that may be only 11 Å thick", "the search is short and can miss the lowest arrangement, and the barriers have no image lowering or band bending", "the k-mesh is shifted to leave out the zone's centre, so states at a band's very edge aren't sampled; a negative barrier means that the Fermi level lies in the band, and its size is rough", "VASP supplied the band edges' small steps from the k-mesh to the true extrema, and the spin–orbit shift"], "caution": "Some of these results are doubtful; see the notes after them.", "electron_barrier_eV": 1.04, "hole_barrier_eV": 0.91, "hse06_band_gap_eV": 1.95, "interface_energy_J_per_m2": 1.14, "interface_energy_with_no_reservoir_J_per_m2": 1.42, "values_are": "means over the cells", "cells_without_a_result": 0, "barrier_standard_error_eV": 0.14, "barrier_standard_error_is": "from the 0.14 eV by which such a contact's cells usually scatter", "chemical_potentials_against_the_elements_eV": {"B": -0.48, "P": -0.48, "Nb": -0.09, "Au": -0.26}, "cells": [{"contact_face": "(100)", "contact_strains_percent": [-2.9, -2.9], "area_angstrom2": 51.3, "formula": "Au12B45Nb40P48", "electron_barrier_eV": 1.04, "hole_barrier_eV": 0.91, "interface_energy_J_per_m2": 1.14, "k_mesh": [4, 4, 1], "largest_force_eV_per_angstrom": 0.158, "relaxation_settled": true, "thickest_mixed_layer_angstrom": 0.3, "contact_atoms": 52, "contact_atoms_over_3.6_angstrom_from_the_semiconductors": 34, "structure_from_the_learned_potential": {"lattice_angstrom": [[3.205, 6.409, 0.0], [-6.409, 3.205, 0.0], [-0.443, 2.485, 38.82]], "species": ["Nb", "Nb", "Nb", "Nb", "Au", "Nb", "Au", "Nb", "Nb", "Nb", "P", "P", "P", "Nb", "P", "B", "B", "B", "B", "B", "P", "P", "P", "P", "P", "B", "B", "B", "B", "B", "P", "P", "P", "P", "P", "B", "B", "B", "B", "B", "P", "P", "P", "P", "P", "B", "B", "B", "B", "B", "P", "P", "P", "P", "P", "B", "B", "B", "B", "B", "P", "P", "P", "P", "P", "B", "B", "B", "B", "B", "P", "P", "P", "P", "P", "B", "B", "B", "B", "B", "P", "P", "P", "P", "P", "B", "B", "B", "B", "B", "P", "P", "P", "P", "P", "B", "B", "B", "B", "B", "P", "P", "P", "Nb", "P", "Nb", "Nb", "Nb", "Nb", "Au", "Nb", "Au", "Nb", "Nb", "Nb", "Nb", "Nb", "Au", "Au", "Nb", "Nb", "Nb", "Nb", "Nb", "Nb", "Nb", "Nb", "Au", "Au", "Nb", "Nb", "Nb", "Nb", "Au", "Au", "Nb", "Nb", "Nb", "Nb", "Nb", "Nb", "Nb", "Nb", "Au", "Au"], "cartesian_positions_angstrom": [[-0.958, 3.624, -14.035], [-2.529, 8.391, -13.99], [-4.534, 6.383, -13.003], [-3.737, 3.998, -12.964], [-0.096, 1.235, -12.902], [1.137, 5.561, -12.705], [-1.706, 5.997, -12.669], [-2.912, 1.636, -12.672], [-1.074, 3.491, -11.138], [-2.676, 8.44, -11.131], [-3.594, 3.133, -10.652], [1.644, 3.866, -10.667], [1.589, 6.783, -10.406], [-5.52, 4.818, -10.278], [-1.576, 6.132, -10.253], [-3.248, 6.408, -9.187], [0.026, 6.436, -9.104], [3.087, 6.373, -9.065], [-2.551, 3.214, -8.965], [-0.617, 3.195, -8.905], [-3.165, 4.821, -7.98], [-3.234, 7.984, -7.985], [-3.15, 1.61, -7.964], [-0.018, 4.814, -7.957], [-0.024, 1.58, -7.902], [-1.593, 8.041, -6.856], [-4.784, 4.792, -6.823], [1.583, 4.767, -6.813], [-1.591, 4.889, -6.782], [-1.635, 1.549, -6.742], [-4.809, 3.203, -5.684], [1.61, 3.187, -5.677], [1.598, 6.368, -5.65], [-1.605, 3.22, -5.677], [-1.597, 6.451, -5.667], [-0.002, 6.411, -4.524], [-3.206, 3.205, -4.538], [-3.201, 6.418, -4.534], [0.002, -0.007, -4.533], [0.002, 3.203, -4.538], [-3.205, 1.602, -3.399], [-3.205, 4.807, -3.399], [-3.205, 8.012, -3.399], [0.0, 1.602, -3.399], [0.0, 4.807, -3.399], [1.602, 4.807, -2.266], [-1.602, 1.602, -2.266], [-1.602, 4.807, -2.266], [-1.602, 8.012, -2.266], [-4.807, 4.807, -2.266], [1.602, 6.409, -1.133], [-1.602, 3.205, -1.133], [-1.602, 6.409, -1.133], [-4.807, 3.205, -1.133], [1.602, 3.205, -1.133], [-3.205, 6.409, 0.0], [0.0, 0.0, 0.0], [0.0, 3.205, 0.0], [0.0, 6.409, 0.0], [-3.205, 3.205, 0.0], [-3.205, 8.012, 1.133], [0.0, 1.602, 1.133], [0.0, 4.807, 1.133], [-3.205, 1.602, 1.133], [-3.205, 4.807, 1.133], [-1.602, 4.807, 2.266], [-1.602, 8.012, 2.266], [-4.807, 4.807, 2.266], [1.602, 4.807, 2.266], [-1.602, 1.602, 2.266], [-1.602, 6.409, 3.399], [-4.807, 3.205, 3.399], [1.602, 3.205, 3.399], [1.602, 6.409, 3.399], [-1.602, 3.205, 3.399], [-0.002, 3.203, 4.534], [0.001, 6.409, 4.531], [-3.202, 3.202, 4.537], [-3.205, 6.406, 4.531], [-0.002, 0.007, 4.534], [-0.003, 4.805, 5.662], [-3.212, 1.596, 5.673], [-3.194, 4.807, 5.675], [-3.22, 8.012, 5.655], [0.01, 1.608, 5.685], [-1.633, 8.026, 6.776], [1.587, 4.792, 6.793], [-1.607, 1.623, 6.814], [-4.779, 4.81, 6.818], [-1.584, 4.804, 6.807], [1.599, 6.384, 7.935], [-1.641, 6.429, 7.925], [-4.8, 3.197, 7.935], [-1.588, 3.214, 7.963], [-4.801, 6.418, 7.985], [-0.087, 6.58, 9.013], [0.012, 3.004, 9.055], [-3.193, 3.227, 9.074], [-6.35, 3.264, 9.092], [-3.197, 6.427, 9.141], [-3.618, 4.81, 10.234], [-2.874, 1.721, 10.355], [-2.754, 8.16, 10.379], [1.38, 5.732, 10.428], [-0.264, 3.885, 10.705], [-1.399, 6.146, 11.077], [0.113, 1.4, 11.064], [-4.216, 2.403, 12.571], [-1.764, 3.271, 12.666], [-3.812, 5.282, 12.668], [-3.368, 8.092, 12.811], [1.055, 6.864, 12.928], [0.637, 4.078, 12.976], [-1.418, 6.071, 13.948], [0.25, 1.283, 13.985], [-3.392, 4.068, 15.233], [1.422, 5.687, 15.496], [-2.168, 8.482, 15.382], [-0.624, 3.657, 15.436], [-4.162, 6.439, 15.378], [-2.6, 1.666, 15.409], [0.222, 1.256, 16.682], [-1.374, 6.081, 16.671], [-4.187, 2.469, 18.053], [0.61, 4.059, 18.044], [-1.768, 3.272, 18.097], [-3.36, 8.072, 18.087], [-3.772, 5.259, 17.999], [1.026, 6.881, 18.079], [0.246, 1.259, 19.382], [-1.385, 6.077, 19.387], [-3.383, 4.076, 20.668], [1.428, 5.694, 20.716], [-2.156, 8.48, 20.762], [-0.579, 3.662, 20.71], [-4.164, 6.461, 20.691], [-2.578, 1.66, 20.702], [0.234, 1.269, 22.09], [-1.37, 6.066, 22.083], [-4.173, 2.475, 23.545], [0.626, 4.054, 23.28], [-1.763, 3.261, 23.42], [-3.322, 8.084, 23.39], [-3.764, 5.236, 23.35], [1.025, 6.901, 23.342]]}, "structure_relaxed_in_r2scan": {"lattice_angstrom": [[3.205, 6.409, 0.0], [-6.409, 3.205, 0.0], [-0.314, 2.651, 38.885]], "species": ["Nb", "Nb", "Nb", "Nb", "Au", "Nb", "Au", "Nb", "Nb", "Nb", "P", "P", "P", "Nb", "P", "B", "B", "B", "B", "B", "P", "P", "P", "P", "P", "B", "B", "B", "B", "B", "P", "P", "P", "P", "P", "B", "B", "B", "B", "B", "P", "P", "P", "P", "P", "B", "B", "B", "B", "B", "P", "P", "P", "P", "P", "B", "B", "B", "B", "B", "P", "P", "P", "P", "P", "B", "B", "B", "B", "B", "P", "P", "P", "P", "P", "B", "B", "B", "B", "B", "P", "P", "P", "P", "P", "B", "B", "B", "B", "B", "P", "P", "P", "P", "P", "B", "B", "B", "B", "B", "P", "P", "P", "Nb", "P", "Nb", "Nb", "Nb", "Nb", "Au", "Nb", "Au", "Nb", "Nb", "Nb", "Nb", "Nb", "Au", "Au", "Nb", "Nb", "Nb", "Nb", "Nb", "Nb", "Nb", "Nb", "Au", "Au", "Nb", "Nb", "Nb", "Nb", "Au", "Au", "Nb", "Nb", "Nb", "Nb", "Nb", "Nb", "Nb", "Nb", "Au", "Au"], "cartesian_positions_angstrom": [[-0.944, 3.71, -14.1], [-2.471, 8.426, -14.087], [-4.537, 6.447, -12.946], [-3.784, 4.028, -12.946], [-0.144, 1.289, -12.958], [1.16, 5.623, -12.82], [-1.713, 6.037, -12.671], [-2.927, 1.69, -12.721], [-1.121, 3.518, -11.112], [-2.699, 8.475, -11.072], [-3.644, 3.15, -10.63], [1.715, 3.817, -10.586], [1.569, 6.829, -10.501], [-5.604, 4.817, -10.367], [-1.541, 6.136, -10.246], [-3.213, 6.414, -9.165], [0.067, 6.453, -9.124], [3.121, 6.383, -9.047], [-2.55, 3.214, -8.958], [-0.662, 3.193, -8.898], [-3.168, 4.821, -7.975], [-3.227, 7.994, -7.971], [-3.14, 1.613, -7.949], [-0.021, 4.823, -7.968], [-0.056, 1.589, -7.893], [-1.591, 8.047, -6.848], [-4.793, 4.791, -6.83], [1.582, 4.769, -6.817], [-1.595, 4.89, -6.784], [-1.632, 1.548, -6.725], [-4.808, 3.207, -5.681], [1.606, 3.189, -5.682], [1.595, 6.366, -5.642], [-1.604, 3.224, -5.674], [-1.598, 6.452, -5.662], [-0.006, 6.409, -4.52], [-3.204, 3.208, -4.538], [-3.205, 6.417, -4.535], [0.002, -0.009, -4.531], [0.001, 3.203, -4.54], [-3.205, 1.602, -3.399], [-3.205, 4.807, -3.399], [-3.205, 8.012, -3.399], [0.0, 1.602, -3.399], [0.0, 4.807, -3.399], [1.602, 4.807, -2.266], [-1.602, 1.602, -2.266], [-1.602, 4.807, -2.266], [-1.602, 8.012, -2.266], [-4.807, 4.807, -2.266], [1.602, 6.409, -1.133], [-1.602, 3.205, -1.133], [-1.602, 6.409, -1.133], [-4.807, 3.205, -1.133], [1.602, 3.205, -1.133], [-3.205, 6.409, 0.0], [0.0, 0.0, 0.0], [0.0, 3.205, 0.0], [0.0, 6.409, 0.0], [-3.205, 3.205, 0.0], [-3.205, 8.012, 1.133], [0.0, 1.602, 1.133], [0.0, 4.807, 1.133], [-3.205, 1.602, 1.133], [-3.205, 4.807, 1.133], [-1.602, 4.807, 2.266], [-1.602, 8.012, 2.266], [-4.807, 4.807, 2.266], [1.602, 4.807, 2.266], [-1.602, 1.602, 2.266], [-1.602, 6.409, 3.399], [-4.807, 3.205, 3.399], [1.602, 3.205, 3.399], [1.602, 6.409, 3.399], [-1.602, 3.205, 3.399], [0.001, 3.195, 4.536], [0.001, 6.406, 4.53], [-3.204, 3.195, 4.53], [-3.2, 6.403, 4.531], [0.001, -0.002, 4.537], [-0.004, 4.805, 5.654], [-3.213, 1.598, 5.674], [-3.201, 4.797, 5.659], [-3.204, 8.009, 5.665], [-0.002, 1.598, 5.689], [-1.606, 8.022, 6.81], [1.596, 4.793, 6.778], [-1.625, 1.623, 6.828], [-4.785, 4.805, 6.809], [-1.594, 4.776, 6.776], [1.593, 6.388, 7.92], [-1.654, 6.372, 7.9], [-4.774, 3.214, 7.976], [-1.609, 3.224, 7.98], [-4.814, 6.425, 7.936], [-0.09, 6.356, 8.984], [0.008, 3.109, 9.022], [-3.179, 3.276, 9.165], [-6.338, 3.235, 9.086], [-3.222, 6.414, 9.064], [-3.642, 4.906, 10.222], [-2.736, 2.062, 10.66], [-2.905, 8.007, 10.173], [1.524, 6.163, 10.495], [-0.095, 4.234, 10.566], [-1.21, 6.479, 11.127], [0.186, 1.752, 11.031], [-4.059, 2.644, 12.877], [-1.577, 3.552, 12.57], [-3.629, 5.486, 12.615], [-3.185, 8.345, 12.707], [1.231, 7.15, 13.048], [0.797, 4.381, 12.886], [-1.276, 6.262, 14.056], [0.445, 1.501, 14.018], [-3.256, 4.313, 15.355], [1.555, 5.92, 15.614], [-2.08, 8.697, 15.441], [-0.476, 3.868, 15.392], [-4.016, 6.675, 15.269], [-2.456, 1.892, 15.556], [0.312, 1.481, 16.781], [-1.182, 6.316, 16.777], [-4.05, 2.716, 18.05], [0.753, 4.299, 18.002], [-1.625, 3.532, 18.136], [-3.202, 8.325, 18.168], [-3.64, 5.541, 17.978], [1.168, 7.146, 18.216], [0.45, 1.501, 19.446], [-1.261, 6.329, 19.416], [-3.222, 4.326, 20.668], [1.599, 5.931, 20.761], [-1.983, 8.714, 20.832], [-0.377, 3.914, 20.672], [-3.994, 6.68, 20.765], [-2.407, 1.907, 20.83], [0.378, 1.515, 22.055], [-1.186, 6.264, 22.049], [-4.019, 2.697, 23.569], [0.785, 4.285, 23.329], [-1.592, 3.475, 23.312], [-3.178, 8.308, 23.475], [-3.587, 5.462, 23.382], [1.185, 7.091, 23.399]]}}], "notes_on_the_results": {"notes": ["in cell 1 the two interfaces together are rich in the semiconductor's anions, as the search could choose among a face's endings and add atoms; a real contact with fewer to draw on could have another barrier", "the search could add or remove atoms at the chemical potentials given, as if from a reservoir, and the interface energy includes what that gained; had the two crystals been their only source, with pure elements left over, the same cells would give 1.42 J/m², or less if those elements reacted in turn"]}, "run_times": ["structure search with the learned potential PET-MAD (145 atoms): 511 s on 16 vCPUs (Intel Xeon).", "r²SCAN relaxation in our DFT code (145 atoms): 343 s on 16 vCPUs (AMD EPYC).", "r²SCAN single point in our DFT code (145 atoms): 385 s on 16 vCPUs (AMD EPYC)."]}